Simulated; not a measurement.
{"film": "amorphous In–Zn oxide (In:Zn = 2:1)", "defect": "one H in an oxygen vacancy", "method": "Plane-wave PAW DFT in VASP 6.6.1, with the potentials In_d, Ga_d_GW, Zn, O and H, at 450 eV, in a periodic amorphous cell of about 72 metal atoms, made self-consistent at the one k-point (¼, ¼, ¼). Each run begins with a rough one in PBEsol, which in a charged cell gives a BRMIX warning, as it starts from neutral atoms. Every run is a single point at a structure that r²SCAN relaxed in our DFT code, in a cell that a learned potential had quenched. A defect's structure is a minimum from a search about one site. It needn't be the lowest there, nor its charge the stable one. The cell has one defect for about 100 O, and a uniform background cancels any charge. Its O are matched to the perfect film's by the least movement, which also names any vacant site, and a distance from the defect is from the nearest of that site and its H. r²SCAN and LAK are meta-GGAs, and HSE06 is a screened hybrid. A shift is a core electron's binding energy, as XPS sees it, less its element's mean in the perfect cell. An initial-state shift has no hole, and is that of the depth of r²SCAN's 1s level, for the metals too. A shift with the hole comes from the cost in total energy of taking an electron from one atom's O 1s, In 3d, Ga 2p or Zn 2p shell and out of the cell, while the valence electrons relax, without spin, and the atoms and the other core electrons are held. That cost less the 1s level's depth is set against its mean over eight O, or two atoms of that metal, drawn at random from the perfect cell, and the difference is added to the initial-state shift. A defect's cell is aligned with the perfect one on the levels of the half of the atoms that lie furthest from the defect. The atoms described are any hydroxyl's O, the nearest metal to any H on metal and, where electrons are trapped, the nearby metal or pair of metals whose spheres gain most s electrons in r²SCAN. Beside an H, those must also match the metals that hold the electrons in our DFT code. If that leaves no O or no metal, the most changed one is added, which is that within 4 Å whose 1s level the defect moves most, up or down. In, Ga and Zn count as bonded to O within 2.65, 2.35 and 2.5 Å, and to H within 2.45, 2.2 and 2.25, and H to O within 1.3.", "film's_making": "The film is modelled by 8 cubic, periodic and stoichiometric cells of 168 atoms, with no surface and no hydrogen of their own. A learned potential cooled each from a melt, at 30 K/ps from 1,900 to 700 K, at no pressure. Most compositions were cooled more slowly, but those like this one then tend to crystallise. r²SCAN relaxed the cells to zero pressure, though a cube keeps a shear stress of about 1 GPa, and aged them: it put a vacancy (neutral, and +2) or a proton at each O, or a hydride beside each metal atom, relaxed, undid that and relaxed again, and kept any form that was over 0.04 eV lower with no O–O or metal–metal bond. A wider search can still find lower ones. A sputtered or ALD film isn't made so, and its structure may differ.", "known_errors": "An initial-state shift can have the wrong sign beside a defect: in our first 450 or so defects, r²SCAN's hole added 0.4 to 1.0 eV at a hydroxyl, and took 0.3 to 1.0 eV from a metal with trapped electrons, 0.2 ± 0.1 from a hydride's metal and 0.1 ± 0.2 from an O beside a vacancy. Beside a charged defect that was alone, with no free carriers, the shifts would be roughly 0.2 eV higher for each positive charge and lower for each negative one, which can be 100% of them, and that isn't added. The few drawn atoms leave the zero of the shifts with a hole unsure by about 0.04 eV, or 8% of a shift of 0.5 eV. In five defects' cells, a cutoff of 600 eV or four k-points moved r²SCAN's shifts by at most 0.01 eV, or 2% of their mean size. Between gases, such shifts were within about 5% of those of PySCF with all electrons, though each metal had only two or three gases. No larger cell was tried, and no second code has repeated a film.", "lab_check": "Against hydroxyls' measured O 1s shifts in eight crystalline hydroxides and oxyhydroxides, r²SCAN's were 14% (0.16 eV) off on average, mostly too small, which passes our bar of 25%. LAK's and HSE06's were 12% off. In amorphous InGaZnO₄, ZnGa₂O₄ and ZnAl₂O₄, seven separations of O 1s from a metal's line, less the same in that metal's own oxide, were 92% (0.23 eV) off in r²SCAN, which misses that bar, though the sources themselves scatter by 0.1 to 0.3 eV. The shifts of metal–metal bonds in GaSe and InSe had the right sign and were 33% too small, but are too few for a test. No shift at a vacancy or a hydride was checked.", "series": "XPS shifts: single H atoms in oxygen vacancies in amorphous In–Zn oxide (In:Zn = 2:1)", "cell": {"name": "cell 5, site 150", "atoms_with_no_defect": "In48 Zn24 O96", "side_Å": 12.98, "film's_density_g/cm³": 6.48}, "charge": "−1", "hydrogen_is": "H on metal", "metals_about_the_vacant_site_in_the_perfect_film": "In3", "atoms_within_4_Å_of_the_defect_or_described_below,_by_their_numbers_in_this_cell,_xyz_in_Å": "the vacant site: 2.25 0.05 -1.69; H 167: 0.00 0.00 0.00; In 6: 1.33 -1.02 -1.73; In 46: 1.25 1.23 0.22; Zn 59: 2.75 0.91 -3.41; Zn 50: 3.84 -1.26 -0.45; O 117: 1.04 -2.19 0.15; O 113: -1.74 -0.02 2.05; O 110: 2.88 -0.27 0.91; In 0: -2.57 0.76 0.34; O 75: 0.33 2.44 -1.33; O 122: -2.48 -1.26 -0.55; O 76: 5.12 0.06 -1.26; O 97: 2.87 2.50 -0.19; O 81: 0.48 2.28 1.89; In 8: -1.66 -2.14 1.28; O 86: -0.43 -0.63 -2.96; O 138: -2.24 1.35 -1.81; Zn 55: 5.03 -0.61 -3.13; In 31: 1.72 -1.76 2.07; O 121: 3.66 -0.47 -4.56; O 89: 1.32 1.69 -4.35; In 12: 4.70 2.11 -1.02; O 140: 4.08 2.39 -3.09; O 107: 1.18 -3.03 -2.44; O 85: 4.17 -2.82 -1.46; Zn 60: -2.48 -0.59 -2.40; In 36: -0.50 1.57 -3.35; In 1: -0.48 1.02 3.43; O 133: -0.23 -2.47 2.77; O 156: -2.33 2.85 0.72; O 157: 1.26 -0.41 3.58; Zn 66: 3.02 -3.49 -2.96", "about_this_form": ["This form is a minimum in r²SCAN, but not in HSE06. Relaxing it in HSE06 in our DFT code led to another structure, with a move of 0.5 Å. All values here, HSE06's included, are at r²SCAN's structure.", "A wider search in r²SCAN has since found a lower form at this site and charge.", "In r²SCAN this form's highest filled level lies over the conduction edge or within 0.3 eV of it, so in a larger cell the band may take its electrons.", "Its H is bonded as at charge +1, and metals nearby trap the two further electrons. Except in Ga-rich films with no In, such forms nearly always lie over their site's form at +1 in HSE06, even with the Fermi level at the conduction edge."], "atoms": [{"line": "O 1s of atom 117", "is": "the most changed O within 4 Å", "neighbours_(and_how_many_O_each_metal_has)": "In at 2.04 Å (6 O), In at 2.08 Å (5 O), In at 2.23 Å (3 O)", "from_the_defect_Å": 2.43, "in_the_perfect_film": "In at 2.11 Å (5 O), In at 2.12 Å (6 O), In at 2.14 Å (6 O), In at 2.40 Å (6 O)", "moved_from_there_Å": 0.4, "initial-state_shift_in_r²SCAN_eV": -0.08, "of_which_the_change_from_the_perfect_film_eV": -0.5, "shift_with_the_hole_eV": {"r²SCAN": -0.19, "LAK": -0.19, "HSE06": -0.18}}, {"line": "In 3d of atom 46", "is": "the nearest metal to an H on metal", "neighbours": "O at 2.10, 2.12, 2.17 and 2.32 Å; H at 1.77 Å; nearest metal In at 2.98 Å", "from_the_defect_Å": 1.77, "in_the_perfect_film": "O at 2.03, 2.05, 2.13, 2.14 and 2.41 Å; nearest metal In at 3.09 Å", "moved_from_there_Å": 0.31, "initial-state_shift_in_r²SCAN_eV": 0.32, "of_which_the_change_from_the_perfect_film_eV": 0.2, "shift_with_the_hole_eV": {"r²SCAN": 0.1, "LAK": 0.07, "HSE06": 0.05}}, {"line": "In 3d of atom 6", "is": "a metal with a share of the trapped electrons", "neighbours": "O at 2.13, 2.18 and 2.23 Å; H at 2.41 Å; nearest metal Zn at 2.83 Å", "from_the_defect_Å": 1.41, "in_the_perfect_film": "O at 2.10, 2.14, 2.15, 2.16, 2.18 and 2.54 Å; nearest metal In at 3.09 Å", "moved_from_there_Å": 0.99, "s_electrons_gained_in_r²SCAN": 0.2, "initial-state_shift_in_r²SCAN_eV": 0.53, "of_which_the_change_from_the_perfect_film_eV": 0.62, "shift_with_the_hole_eV": {"r²SCAN": -0.05, "LAK": -0.05, "HSE06": -0.08}}], "other_atoms_within_4_Å": {"columns": "the atom (and its neighbours), its distance from the defect in Å, its initial-state shift in r²SCAN, and the change in that from the perfect film, in eV", "rows": ["Zn 59 (3 O, was 4 O) 1.99 0.64 0.76", "Zn 50 (3 O, was 4 O) 2.40 1.02 0.85", "O 113 (In3Zn) 2.69 -0.10 0.19", "O 110 (In2Zn2) 2.70 0.52 -0.11", "In 0 (5 O, was 6 O) 2.71 0.14 0.27", "O 75 (In4, was In3) 2.80 -0.45 -0.25", "O 122 (In2Zn2, was In3Zn2) 2.83 -0.07 -0.29", "O 76 (In2Zn2) 2.90 0.70 0.14", "O 97 (In3) 2.95 -0.02 -0.25", "O 81 (In4) 3.00 0.13 -0.01", "In 8 (5 O, was 6 O) 3.00 -0.21 0.01", "O 86 (In3Zn) 3.04 0.30 0.03", "O 138 (In4Zn) 3.18 0.14 0.07", "Zn 55 (4 O) 3.20 0.20 0.08", "In 31 (5 O) 3.22 -0.11 -0.10", "O 121 (InZn3) 3.24 0.44 0.13", "O 89 (In2Zn) 3.26 -0.15 -0.09", "In 12 (5 O) 3.27 0.34 -0.07", "O 140 (In3Zn) 3.29 0.31 0.06", "O 107 (In3Zn) 3.34 0.01 -0.09", "O 85 (InZn2) 3.46 -0.11 0.18", "Zn 60 (5 O) 3.50 0.04 -0.06", "In 36 (6 O, was 5 O) 3.55 -0.03 -0.06", "In 1 (6 O) 3.61 -0.43 0.00", "O 133 (In3Zn) 3.72 -0.27 0.11", "O 156 (In3Zn) 3.75 -0.13 -0.14", "O 157 (In3Zn) 3.82 -0.08 0.09", "Zn 66 (4 O) 3.84 0.27 -0.03"]}, "initial-state_shifts_in_r²SCAN_of_the_cell's_95_O": {"mean_change_from_the_perfect_film_of_the_18_within_4_Å_eV": -0.04, "greatest_eV": {"here": 0.7, "at_the_same_sites_in_the_perfect_film": 0.73}, "number_over_+0.8_eV": {"here": 0, "at_the_same_sites_in_the_perfect_film": 0}}, "rough_addition_to_the_shifts_beside_the_defect_if_it_were_alone,_with_no_background_or_free_carriers,_as_a_point_charge_in_the_film's_calculated_static_permittivity_eV": -0.18, "mean_seconds_for_one_hole_on_16_vCPUs,_with_the_last_two_starting_from_r²SCAN's_orbitals": {"the start in PBEsol": 215, "r²SCAN": 465, "LAK": 464, "HSE06": 2190}, "run_times": ["r²SCAN ground state, with core levels and field gradients, in VASP, 2 runs (168 atoms): 785 to 809 s each on 16 vCPUs (AMD EPYC).", "single points with a core hole in r²SCAN, then LAK, then HSE06, in VASP, 3 runs (168 atoms): 2,371 to 4,045 s each on 16 vCPUs (AMD EPYC, Intel Xeon).", "LAK ground state, with core levels and field gradients, in VASP (168 atoms): 924 s on 16 vCPUs (AMD EPYC).", "HSE06 ground state, with core levels and field gradients, in VASP (168 atoms): 3,279 s on 16 vCPUs (AMD EPYC)."]}